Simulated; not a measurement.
{"formula": "KTlNpCl6", "space_group": "P-31c", "property": "magnetic ground state among collinear orders", "method": {"name": "r²SCAN+U (U = 1 eV on Np)", "program": "dft", "known_error": "Our tests don't give its error for the magnetic order of a compound of Np or Pu, and it can choose the wrong order, or give one to a crystal that really has none."}, "notes": ["The moments are spins alone, and a site's is that within a sphere whose radius is about 0.4 of its atom's shortest bond.", "The values with spin–orbit coupling rest on a further run, with no atom moved and the spins started along c. All the others leave it out. A small change in an actinide's spin doesn't show that the coupling matters little.", "The moments on neptunium are the spins alone, without the orbital moment, which opposes the spin and is usually as large or larger. The real moments on neptunium, and their order, may be quite different, or they may vanish.", "With spin–orbit coupling a gap in r²SCAN+U is usually too narrow, so it needn't be nearer the real one than the gap without."], "caution": "Some of these results are doubtful; see the notes after them.", "structure": {"cell": {"a": 7.678, "c": 12.342}, "sites": [["K", "2c", "1/3", "2/3", 0.25], ["Tl", "2b", 0, 0, 0], ["Np", "2d", "2/3", "1/3", 0.25], ["Cl", "12i", 0.0506, 0.3873, 0.6295]], "relaxed_in": "r²SCAN+U (U = 1 eV on Np)", "starting_structure": "a calculated one from the Alexandria database"}, "values": {"magnetic_order": "ferromagnetic", "kind_of_order_is_decided_in_this_method": false, "net_moment_μB_per_formula_unit": 3.0, "magnetisation_T": 0.11, "site_moments_μB": {"Np": 2.88}, "with_spin_orbit": {"sizes_of_spin_moments_μB": {"Np": 2.73}, "net_spin_moment_μB_per_formula_unit": 2.87}, "without_it_on_the_same_k_points": {"sizes_of_spin_moments_μB": {"Np": 2.88}, "net_spin_moment_μB_per_formula_unit": 3.0}, "list_of_orders": [{"order": "parallel spins", "energy_meV_per_magnetic_atom": 0}, {"order": "spins opposed in 1/3 of the Np–Np pairs at 7.60 Å", "energy_meV_per_magnetic_atom": 0.0}, {"order": "spins opposed in half of the Np–Np pairs at 7.60 Å", "energy_meV_per_magnetic_atom": 0.0}, {"order": "spins opposed in 2/3 of the Np–Np pairs at 7.60 Å", "energy_meV_per_magnetic_atom": 0.1}, {"order": "spins opposed in all of the Np–Np pairs at 7.60 Å", "energy_meV_per_magnetic_atom": 0.1}]}, "ground_state": {"method": "r²SCAN+U", "program": "dft", "energy_above_hull_meV_per_atom": 21}, "notes_on_the_results": {"notes": ["By their coarse meshes of k-points, the list's energies can be several meV off.", "The magnetic order is undecided, since the lowest states are too close to rank with confidence. One of them has opposed spins and no net moment, and the values are for another. The spins lie 7.6 Å or more apart and hardly couple, so they would be paramagnetic at all but the lowest temperatures.", "This is the lowest state found from six collinear starts. The list's distances and energies, per Np, are from rougher runs with fewer k-points, on the structure relaxed from parallel spins. In the rougher runs, an opposed order at 0.0 meV per Np has a gap in r²SCAN+U that is 0.09 eV wider than parallel spins'. The list leaves out the state without moments, which lies at +2816.", "The electrons with a U may settle in several states, and this is the lowest that a search found in this cell. A run that starts from free atoms' orbitals, with high parallel spins, ends instead in a metal. That lies 89 meV per atom above the lowest state that a search of the orbitals finds, with both on a starting guess that a learned potential had relaxed and DFT hadn't."]}}